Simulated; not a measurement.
{"formula": "Mg3Te2Se", "space_group": "Cc", "property": "quasiparticle band gap", "method": {"name": "G₀W₀ from r²SCAN, without phonons or spin–orbit coupling, but for the values that name the coupling", "program": "dft", "known_error": "In our tests on 16 semiconductors with heavy atoms, none an oxide, G₀W₀ from r²SCAN missed the measured band gap by 0.2 eV on average without spin–orbit coupling, and by 0.13 with it."}, "notes": ["For the gap with spin–orbit coupling, each band edge is moved as the coupling moves it in r²SCAN.", "Excitons absorb light below this gap: by some tens of meV in a covalent semiconductor, by up to several tenths of an eV in an oxide, and by 1 to 4 eV where molecular ions or separate groups, such as NO₂⁻ or VO₄³⁻, hold them.", "The DFT code gives the quasiparticle levels, and our own scripts extrapolate them in plane waves and k-points and interpolate them onto a denser mesh of k-points.", "Coordinates of k are in the reciprocal axes of the conventional cell."], "caution": "Some of these results are doubtful; see the notes after them.", "structure": {"cell": {"a": 7.672, "b": 13.301, "c": 7.658, "beta": 109.33}, "sites": [["Mg", "4a", 0, 0.0735, 0], ["Mg", "4a", 0.0055, 0.239, 0.5225], ["Mg", "4a", 0.0302, 0.416, 0.023], ["Te", "4a", 0.3851, 0.0843, 0.1393], ["Te", "4a", 0.3874, 0.254, 0.6392], ["Se", "4a", 0.3868, 0.4202, 0.1406]], "relaxed_in": "r²SCAN+rVV10", "starting_structure": "a calculated one from the Alexandria database"}, "values": {"band_gap_eV": 4.05, "gap_type": "direct, or nearly so", "valence_top_at": "Γ", "conduction_bottom_at": "Γ", "least_direct_gap_eV": 4.05, "numerical_error_eV": 0.06, "quasiparticle_weight_at_valence_top": 0.79, "quasiparticle_weight_at_conduction_bottom": 0.82, "gap_between_the_same_states_in_r²SCAN_eV": 3.0, "gap_between_the_same_states_with_bare_exchange_eV": 8.6, "band_gap_with_spin_orbit_eV": 3.85, "gap_type_with_spin_orbit": "direct", "least_direct_gap_with_spin_orbit_eV": 3.85}, "ground_state": {"method": "r²SCAN+rVV10", "program": "dft", "energy_above_hull_meV_per_atom": 18, "band_gap_eV": 2.94, "band_gap_with_spin_orbit_eV": 2.75, "magnetic_order": "none"}, "notes_on_the_results": {"notes": ["G₀W₀ starts from r²SCAN without rVV10, whose gap on this structure is 3.00 eV.", "Other k-points, in another valley or along a flat band, lie so near an edge in energy that whether the gap is direct is too close to tell. Taken at face value, the valence band is 0.05 eV lower at the zone-boundary point k = (0, 1, 0) than at Γ.", "On 18 k-points, with the screening and the empty bands cut off at 100 eV, G₀W₀'s gap is an unconverged 3.91 eV. Extrapolating the mesh, from 8 and 18 points, changes that by +0.02 eV. Extrapolating the basis, by runs with harder PAW files and cutoffs of up to 260 eV on a coarser mesh, and by a remainder that is fitted to higher cutoffs in small cells, changes it by +0.12 eV. The numerical error is about ±0.06 eV, mostly from the basis."]}, "run_times": {"this_property": ["G₀W₀@r²SCAN quasiparticle energies with their ground state, 4 runs (12 atoms): from 12 s (1 k-point, 915 bands, 100 eV screening cutoff) to 56 s (2×2×2 k-mesh, 915 bands, 100 eV screening cutoff) on 4 vCPUs (AMD EPYC), summing to 2.2 min.", "G₀W₀@r²SCAN quasiparticle energies with their ground state, 2 runs (12 atoms): 30 s (18 k-points, 915 bands, 100 eV screening cutoff) and 36 s (1 k-point, 3,588 bands, 260 eV screening cutoff) on 16 vCPUs.", "r²SCAN+rVV10 single point with band energies (12 atoms, 3×3×3 k-mesh, bands at 6 k-points): 17 s on 4 vCPUs (Intel Xeon Platinum 8488C).", "r²SCAN single point, 2 runs (12 atoms): 9 s (3×3×3 k-mesh) and 24 s (5×5×5 k-mesh) on 4 vCPUs (AMD EPYC).", "r²SCAN single point with band energies (12 atoms, 3×3×3 k-mesh, bands at 72 k-points): 13 s on 16 vCPUs (AMD EPYC).", "r²SCAN single point with band energies (12 atoms, 3×3×3 k-mesh, bands at 13 k-points): 17 s on 4 vCPUs (AMD EPYC).", "r²SCAN+SOC single point with band energies (12 atoms, 3×3×3 k-mesh, with a search for the band edges over many further k-points): 3 s on one H100 GPU.", "Together these used 34 vCPU-minutes and 3 s of an H100."]}}